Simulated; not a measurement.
{"formula": "Ag2FeSnSe4", "space_group": "Pmn2_1", "property": "lattice thermal conductivity", "of": {"temperature_K": 300}, "method": {"name": "the phonons' Boltzmann equation with three-phonon, four-phonon and isotope scattering but none by spins, and wave-like tunnelling between branches, on forces from r²SCAN+rVV10", "program": "The DFT code, phono3py 4.13 and FourPhonon 1.3, with our own scripts for the force constants", "known_error": "In our test of r²SCAN near 300 K on 7 crystals with such strongly damped phonons, it was typically a factor of 1.4 from the measured value, and mostly too low. None of those was a metal or a magnet, or held hydrogen."}, "notes": ["The crystal is taken as perfectly ordered, and any mixing of its elements on one kind of site, as in a solid solution, would usually lower the conductivity, and greatly if their masses differ widely.", "The conductivity is a mean over directions, for the perfect lattice as it is at 0 K, whether or not that survives to this temperature.", "The force constants were fitted to the forces in 46 randomly displaced supercells, without the long-range forces of Born charges, for which the crystal's gap in r²SCAN+rVV10 is too narrow.", "The forces are those of the antiferromagnetic state that was calculated, at 0 K. Heat that the spins carry is left out, and so is their scattering of phonons. That scattering would lower the lattice's part, above all where the spins are disordered. In our test at 300 K, MnF₂, MnO and MnTe, and NiO and Fe₂O₃ with a U, came out at 0.7 to 1.4 times their measured conductivities, but Cr₂O₃ at 3.4 times.", "The strongest bonds set the cubic forces' share, which says little of a loosely held atom.", "The carriers' medians are weighted by the heat that each mode carries, and that of the free path needn't be the product of the other two. These medians follow whichever modes still carry the heat, so more scattering can raise them.", "Branches are counted from the lowest at each wavevector.", "The phonons' mesh has 441 wavevectors, and a listed mode's share of the heat is that of all its equivalent wavevectors together. The modes nearest Γ also stand for the longer waves that the mesh misses, so their shares, and those of the lowest frequencies, depend on the mesh. The four-phonon rates are sampled at random, so the lifetime and share of a mode that is scattered mostly that way can be far off.", "Tunnelling between branches is in the conductivity, and is left out of the shares of the heat and of the medians.", "An element's sites are numbered in the order in which the structure lists them.", "The heat capacity and the diffusivity too are the vibrations' alone.", "Wavevectors q are in the reciprocal axes of the conventional cell.", "The values leave out spin–orbit coupling.", "The remaining notes are on the crystal's structure and ground state.", "r²SCAN+rVV10 can choose the wrong magnetic order, or give one to a crystal that really has none."], "caution": "Some of these results are doubtful; see the notes after them.", "values": {"conductivity_W_per_m_K": 0.73, "conductivity_by_axis_W_per_m_K": {"a": 0.89, "b": 0.57, "c": 0.74}, "isotopically_pure_conductivity_W_per_m_K": 0.74, "conductivity_in_100_nm_grains_W_per_m_K": 0.59, "conductivity_by_axis_within_one_100_nm_grain_W_per_m_K": {"a": 0.73, "b": 0.44, "c": 0.6}, "frequency_below_which_heat_is_carried_in_100_nm_grains_cm-1": {"50%": 34, "90%": 83}, "percent_of_heat_by_the_lowest_three_branches_in_100_nm_grains": 44, "lattice_thermal_diffusivity_mm2_per_s": 0.48, "isochoric_heat_capacity_MJ_per_m3_K": 1.54, "heat_carriers": {"median_free_path_nm": 13, "median_speed_km_per_s": 1.3, "median_lifetime_ps": 10, "percent_of_heat_capacity_that_carries_half_the_heat": 0.81}, "frequency_below_which_heat_is_carried_cm-1": {"50%": 22, "90%": 78}, "percent_of_heat_by_frequency_cm-1": {"0 to 10": 14, "10 to 20": 28, "20 to 30": 16, "30 to 40": 6, "40 to 50": 13, "50 to 60": 7, "60 to 70": 4, "70 to 80": 4, "80 to 90": 4, "90 to 100": 1, "over 100": 4}, "percent_of_heat_by_branch": {"1": 22, "2": 26, "3": 8, "4": 3, "5": 2, "6": 2, "7 to 48": 38}, "modes_that_carry_the_most_heat": [{"branch": 2, "at": "q = (1/7, 0, 0)", "equivalent_wavevectors": 2, "frequency_cm-1": 8, "speed_km_per_s": 1.4, "lifetime_ps": 160, "percent_of_heat": 4.2}, {"branch": 3, "at": "q = (0, 1/7, 0)", "equivalent_wavevectors": 2, "frequency_cm-1": 22, "speed_km_per_s": 3.2, "lifetime_ps": 21, "percent_of_heat": 3.5}, {"branch": 2, "at": "q = (0, 1/7, 1/9)", "equivalent_wavevectors": 4, "frequency_cm-1": 14, "speed_km_per_s": 1.6, "lifetime_ps": 51, "percent_of_heat": 3.0}, {"branch": 1, "at": "q = (1/7, 0, 1/9)", "equivalent_wavevectors": 4, "frequency_cm-1": 11, "speed_km_per_s": 1.4, "lifetime_ps": 58, "percent_of_heat": 2.6}, {"branch": 2, "at": "q = (0, 0, 1/9)", "equivalent_wavevectors": 2, "frequency_cm-1": 8, "speed_km_per_s": 1.4, "lifetime_ps": 110, "percent_of_heat": 2.5}, {"branch": 2, "at": "q = (1/7, 1/7, 1/9)", "equivalent_wavevectors": 8, "frequency_cm-1": 16, "speed_km_per_s": 1.4, "lifetime_ps": 26, "percent_of_heat": 2.2}, {"branch": 2, "at": "q = (0, 1/7, 0)", "equivalent_wavevectors": 2, "frequency_cm-1": 9, "speed_km_per_s": 1.4, "lifetime_ps": 66, "percent_of_heat": 1.9}, {"branch": 1, "at": "q = (1/7, 0, 0)", "equivalent_wavevectors": 2, "frequency_cm-1": 7, "speed_km_per_s": 1.2, "lifetime_ps": 93, "percent_of_heat": 1.8}], "heat_capacity_weighted_anharmonic_linewidth_percent_of_frequency": 5.6, "cubic_forces_at_classical_thermal_displacements_percent_of_harmonic": 25, "four_phonon_percent_of_heat_carrying_phonons_scattering": 28, "tunnelling_percent_of_conductivity": 17}, "structure": {"cell": {"a": 8.157, "b": 7.322, "c": 6.925}, "sites": [["Ag", "4b", 0.2475, 0.1789, 0], ["Fe", "2a", 0, 0.3353, 0.4763], ["Sn", "2a", 0, 0.6601, 0.9833], ["Se", "2a", 0, 0.3426, 0.8276], ["Se", "2a", 0, 0.6421, 0.3548], ["Se", "4b", 0.2411, 0.1638, 0.3758]], "relaxed_in": "r²SCAN+rVV10", "starting_structure": "a calculated one from the Materials Cloud three-dimensional crystals database, as copied in the data set Massive Atomic Diversity"}, "ground_state": {"method": "r²SCAN+rVV10", "program": "dft", "energy_above_hull_meV_per_atom": 46, "magnetic_order": "antiferromagnetic"}, "notes_on_the_results": {"notes": ["The conductivity would be 39% higher without four-phonon scattering, and unchanged in the relaxation-time approximation.", "Our own correction for the longest sound waves, which phono3py's mesh samples poorly, gives 12% of the conductivity.", "The grains' walls are taken to scatter every phonon. The conductivity in grains includes 0.13 W/(m K) of tunnelling, which was calculated again with the walls' scattering added to the modes' widths. The values by axis within one grain include tunnelling.", "Tunnelling isn't calculated again for the mean values without four-phonon scattering and with one isotope of each element, but is held at 0.12 W/(m K).", "By the fitted force constants, the lowest optical mode at Γ is 25 cm⁻¹, moving the atoms mostly along a, with 69% of its kinetic energy on Ag and 31% on Se (16% on Se1 and 15% on Se2); and the lowest mode of the waves that double the cell, at q = (0, 1/2, 0), is 18 cm⁻¹, moving the atoms mostly along a, with 40% of its kinetic energy on Se (18% on Se3 and 11% on Se1), 39% on Ag and 15% on Sn. Under 40 cm⁻¹ the fit can be off by tens of cm⁻¹, and can hide a weak instability. A mode can be low because its atoms are heavy, so these shares needn't show which atom is held most loosely.", "At 300 K its phonons are strongly damped. Heat then also shifts their frequencies, which is left out, and can change the value by a third or more.", "A separate calculation of its harmonic spectrum, by frozen waves, found no imaginary mode at its own wavevectors.", "The remaining notes are on the crystal's structure and ground state.", "Calculated moments can open a gap as narrow as this crystal's in one that is really a metal, as r²SCAN's do in TaSe₂, though a real gap may also be wider."]}, "run_times": {"this_property": ["Drawing of randomly displaced supercells: 2 s on 4 vCPUs (Intel Xeon).", "r²SCAN+rVV10 single point, 50 runs (spin-polarised): from 2.5 min (128 atoms, 2×2×2 k-mesh) to 10 min (160 atoms, 12 k-points) on 16 vCPUs, summing to 4.8 h.", "phono3py and FourPhonon, phonon Boltzmann transport with three-phonon scattering and randomly sampled four-phonon processes, after a fit of force constants to given forces (16 atoms, 441 three-phonon q-points): 3.7 min on 16 vCPUs (AMD EPYC).", "Together these used 78 vCPU-hours."]}}